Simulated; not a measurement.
{"formula": "V2O4F", "space_group": "Cc", "property": "electric field gradients and quadrupole couplings", "method": {"name": "r²SCAN+U (U = 1 eV on V)", "program": "dft", "known_error": "In our tests on 74 crystals, none a known magnet or with a U, 83 quadrupole couplings lay typically 10% from the measured ones, but small ones can be far off, and in four salts with nearly degenerate d orbitals Fe's Mössbauer splittings were mostly 1.6 to 3 times too large."}, "notes": ["The gradients are for atoms at rest. Vzz is the tensor's principal value of largest size. A coupling is the size of eQVzz/h, for the isotope's tabulated quadrupole moment Q (Stone, IAEA, INDC(NDS)-0833, 2021). A site's number counts its element's sites in the structure's order.", "The gradients are those of the magnetic state, whose order, uneven filling of the orbitals or slight distortion can give a site a gradient or an asymmetry that the structure's symmetry forbids. Where it makes a site's atoms differ, the largest is given. An NQR line leaves out the hyperfine field of that order, which would split it.", "The remaining notes are on the crystal's structure and ground state.", "r²SCAN+U can choose the wrong magnetic order, or give one to a crystal that really has none.", "A U can give moments to a compound with one d electron that really has none, as it does the metal SrVO₃, and VO₂, whose ions really pair."], "caution": "Some of these results are doubtful; see the notes after them.", "structure": {"cell": {"a": 6.966, "b": 8.7, "c": 7.202, "beta": 114.46}, "sites": [["V", "4a", 0, 0.0245, 0], ["V", "4a", 0.004, 0.3373, 0.728], ["O", "4a", 0.0051, 0.0544, 0.2252], ["O", "4a", 0.2085, 0.4473, 0.8687], ["O", "4a", 0.3005, 0.0581, 0.0699], ["O", "4a", 0.4285, 0.2789, 0.3713], ["F", "4a", 0.0853, 0.2072, 0.5765]], "relaxed_in": "r²SCAN+U (U = 1 eV on V)", "starting_structure": "a calculated one from the Alexandria database"}, "values": {"sites": {"V1": {"Vzz_1e21_V_per_m2": -3.06, "asymmetry": 0.94, "Vzz_axis": "at 87° to its shortest bond (to O)", "isotope": "51V", "quadrupole_coupling_size_MHz": 3.85, "highest_NQR_line_MHz": 0.747}, "V2": {"Vzz_1e21_V_per_m2": 7.65, "asymmetry": 0.3, "Vzz_axis": "towards a neighbouring F", "isotope": "51V", "quadrupole_coupling_size_MHz": 9.62, "highest_NQR_line_MHz": 2.04}, "O1": {"Vzz_1e21_V_per_m2": -0.51, "asymmetry": 0.62, "isotope": "17O", "quadrupole_coupling_size_MHz": 0.314, "highest_NQR_line_MHz": 0.088}, "O2": {"Vzz_1e21_V_per_m2": 4.22, "asymmetry": 0.93, "isotope": "17O", "quadrupole_coupling_size_MHz": 2.61, "highest_NQR_line_MHz": 0.699}, "O3": {"Vzz_1e21_V_per_m2": -4.11, "asymmetry": 0.7, "isotope": "17O", "quadrupole_coupling_size_MHz": 2.55, "highest_NQR_line_MHz": 0.708}, "O4": {"Vzz_1e21_V_per_m2": 4.17, "asymmetry": 0.82, "isotope": "17O", "quadrupole_coupling_size_MHz": 2.58, "highest_NQR_line_MHz": 0.703}, "F": {"Vzz_1e21_V_per_m2": 9.1, "asymmetry": 0.41}}}, "ground_state": {"method": "r²SCAN+U", "program": "dft", "energy_above_hull_meV_per_atom": 61, "magnetic_order": "antiferromagnetic"}, "notes_on_the_results": {"notes": ["By Löwdin's projections, V1's d orbitals hold 3.17 electrons, and dxy + dx²−y² − (dxz + dyz)/2 − dz² is −0.21, with z along the axis of Vzz; V2's d orbitals hold 3.19 electrons, and dxy + dx²−y² − (dxz + dyz)/2 − dz² is +0.29, with z along the axis of Vzz. These counts move charge from anions to cations, so they compare only between sites with like neighbours, and to about 0.03 electron. A positive imbalance makes Vzz more positive, but uneven p orbitals, which aren't counted, often outweigh it.", "Where the asymmetry is near 1, Vzz's sign and axis say little.", "The remaining notes are on the crystal's structure and ground state.", "The electrons with a U may settle in several states, and this is the lowest that a search found in this cell."]}, "run_times": {"this_property": ["r²SCAN+U single point with electric field gradients (28 atoms, 120 k-points, spin-polarised): 2.1 min on 16 vCPUs (AMD EPYC).", "r²SCAN+U single point (28 atoms, 120 k-points, spin-polarised): 2.9 min on 16 vCPUs (AMD EPYC).", "Together these used 80 vCPU-minutes."]}}